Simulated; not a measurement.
{"formula": "Mn4OF6", "space_group": "P4_2/nmc", "property": "lattice thermal conductivity", "of": {"temperature_K": 300}, "method": {"name": "the phonons' Boltzmann equation with three-phonon, four-phonon and isotope scattering but none by spins, and wave-like tunnelling between branches, on forces from r²SCAN+U", "program": "The DFT code, phono3py 4.13 and FourPhonon 1.3, with our own scripts for the force constants", "known_error": "In our tests near 300 K, some in PBEsol, crystals that were too anharmonic for this method or had imaginary modes came out at 0.3 to 4 times the measured value."}, "notes": ["The crystal is taken as perfectly ordered, and any mixing of its elements on one kind of site, as in a solid solution, would usually lower the conductivity, and greatly if their masses differ widely.", "An element's sites are numbered in the order in which the structure lists them.", "Wavevectors q are in the reciprocal axes of the conventional cell.", "The remaining notes are on the crystal's structure and ground state.", "In our tests on five chlorides and bromides, the gap in r²SCAN with a U was up to 1.5 eV too narrow. We have tested no fluoride, whose gap may be several eV too narrow.", "r²SCAN+U can choose the wrong magnetic order, or give one to a crystal that really has none."], "caution": "Some of these results are doubtful; see the notes after them.", "values": {"conductivity_W_per_m_K": null}, "structure": {"origin_choice": 2, "cell": {"a": 7.169, "c": 5.151}, "sites": [["Mn", "8g", 0.25, 0.0003, 0.0557], ["O", "2a", 0.75, 0.25, 0.75], ["F", "4d", 0.25, 0.25, 0.3325], ["F", "8f", 0.5409, 0.4591, 0.25]], "relaxed_in": "r²SCAN+U (U = 1.7 eV on Mn)", "starting_structure": "a calculated one from the Materials Project"}, "ground_state": {"method": "r²SCAN+U", "program": "dft", "energy_above_hull_meV_per_atom": 4, "magnetic_order": "antiferromagnetic"}, "notes_on_the_results": {"notes": ["The conductivity isn't settled, since at 300 K the calculated widths of its phonons are on average 9.2% of their frequencies, and we trust this perturbation theory only up to 8%. The fitted force constants give no imaginary phonon.", "The solution itself came to 2.26 W/(m K), as a mean over directions. That and the figures below may be far off, and count as no values. In our tests, crystals that were too anharmonic mostly came out at 0.4 to 0.9 times their measured conductivities, but CuI at 4 times. The force constants were fitted to the forces in 62 randomly displaced supercells, with Born charges found by perturbation theory with PBEsol+U, on the crystal as relaxed in that, with a U of 3.9 eV on Mn.", "By direction, the solution came to 2.25 W/(m K) in the plane of a and b, and 2.28 along c.", "The forces are those of the antiferromagnetic state that was calculated, at 0 K. Its spins then have less symmetry than the crystal, so the fit averages the force constants over their domains, and misses the harmonic forces by 0.4%. Heat that the spins carry is left out, and so is their scattering of phonons. That scattering would lower the lattice's part, above all where the spins are disordered. In our test at 300 K, MnF₂, MnO and MnTe, and NiO and Fe₂O₃ with a U, came out at 0.7 to 1.4 times their measured conductivities, but Cr₂O₃ at 3.4 times.", "The heat capacity is 3.00 MJ/(m³ K). In displacements as large as classical thermal motion's, the cubic forces are 20% of the harmonic ones. The strongest bonds set that figure, which says little of a loosely held atom. Over all the modes, most of which carry little heat, the phonons' widths are on average 9.2% of their frequencies. Four-phonon collisions make 14% of the scattering of those that carry the heat.", "Half of the heat is carried by phonons below 56 cm⁻¹, and nine tenths below 219, in a spectrum that reaches 548. Half is carried by free paths of over 11 nm, in modes that hold 0.51% of the heat capacity. Half is carried by phonons that are faster than 3.0 km/s, and half by those that live longer than 3.2 ps. These medians follow whichever modes still carry the heat, so more scattering can raise them.", "By frequency, in steps of 50 cm⁻¹ from zero, the shares of the heat are 39, 35, 8, 6, 3, 2 and 2%, with 4% above 350. By branch, counted from the lowest at each wavevector, the first 6 carry 20, 32, 20, 3, 0 and 1%, and the other 60 together 25%.", "These are the 8 modes with the largest shares of the heat on this mesh of 225 wavevectors, each with its number of equivalent wavevectors, its frequency, speed and lifetime, and their joint share: branch 2 at q = (1/5, 0, 0), ×4, 30 cm⁻¹, 3.1 km/s, 27 ps, 10.5%; branch 2 at q = (1/5, 0, 1/9), ×8, 37 cm⁻¹, 3.0 km/s, 12 ps, 6.8%; branch 3 at q = (1/5, 0, 0), ×4, 56 cm⁻¹, 5.8 km/s, 4.4 ps, 6.0%; branch 1 at q = (1/5, 0, 1/9), ×8, 36 cm⁻¹, 3.0 km/s, 8.9 ps, 5.0%; branch 3 at q = (1/5, 0, 1/9), ×8, 69 cm⁻¹, 5.6 km/s, 2.1 ps, 4.3%; branch 3 at q = (1/5, 1/5, 0), ×4, 82 cm⁻¹, 5.9 km/s, 3.2 ps, 3.6%; branch 3 at q = (0, 0, 1/9), ×2, 45 cm⁻¹, 6.1 km/s, 6.8 ps, 3.5%; branch 1 at q = (1/5, 0, 0), ×4, 27 cm⁻¹, 3.0 km/s, 9.5 ps, 3.4%. The modes nearest Γ also stand for the longer waves that the mesh misses, so their shares, and those of the lowest frequencies, depend on the mesh.", "It would be 11% higher without four-phonon scattering, the same with one isotope of each element, and the same by relaxation times, which treat every collision as resisting the flow. Tunnelling between modes gives 39% of it, or 0.87 W/(m K), which is left out of the shares of the heat above. Our own correction for the longest sound waves, which phono3py's mesh samples poorly, gives 12% of the conductivity. In grains of 100 nm, whose walls scatter every phonon, it is 2.01 W/(m K), or 89% as much. That includes 0.87 W/(m K) of tunnelling, which was calculated again with the walls' scattering added to the modes' widths. Of the heat in those grains, tunnelling aside, half is carried below 69 cm⁻¹ and nine tenths below 245, and the lowest three branches carry 65%. With tunnelling, the conductivity within such a grain is 1.98 W/(m K) along a, 1.98 along b and 2.08 along c. Tunnelling isn't calculated again for the mean values without four-phonon scattering and with one isotope of each element, but is held at 0.87 W/(m K).", "By the fitted force constants, the lowest optical mode at Γ is 89 cm⁻¹, with 73% of its kinetic energy on Mn and 27% on F (27% on F2); and the lowest mode of the waves that double the cell, at M, is 59 cm⁻¹, moving the atoms mostly perpendicular to c, with 65% of its kinetic energy on F (34% on F1 and 30% on F2) and 35% on Mn. A mode can be low because its atoms are heavy, so these shares needn't show which atom is held most loosely.", "At 300 K its phonons are strongly damped. Heat then also shifts their frequencies, which is left out, and can change the value by a third or more.", "A separate calculation of its harmonic spectrum, by frozen waves, found no imaginary mode at its own wavevectors.", "The remaining notes are on the crystal's structure and ground state.", "Learned potentials relaxed some other structures of this formula and put them higher, and DFT didn't calculate them, so one may still be lower.", "In its magnetic order, a distortion shifts atoms by up to 0.02 Å, which is averaged out in the structure that is given."]}, "run_times": {"this_property": ["Drawing of randomly displaced supercells: 2 s on 4 vCPUs (Intel Xeon).", "r²SCAN+U single point, 66 runs (spin-polarised): from 11 s (66 atoms, 6 k-points) to 72 s (110 atoms, 2×2×2 k-mesh) on 16 vCPUs (AMD EPYC), summing to 35 min.", "PBEsol+U single point (22 atoms, 48 k-points, spin-polarised): 24 s on 4 vCPUs (AMD EPYC).", "PBEsol+U single point (22 atoms, 144 k-points, spin-polarised): 15 s on 16 vCPUs (AMD EPYC).", "PBEsol+U relaxation (22 atoms, 48 k-points, spin-polarised, 5 steps): 17 s on 16 vCPUs (AMD EPYC).", "PBEsol+U single point with band energies, 2 runs (22 atoms, 144 k-points, spin-polarised): 19 s (bands at 18 k-points) and 29 s (bands at 67 k-points) on 16 vCPUs (AMD EPYC).", "PBEsol+U DFPT permittivity and Born charges with their ground state (22 atoms, 54 k-points, further k-points of its own for the field's response, spin-polarised): 49 s on 16 vCPUs (AMD EPYC).", "phono3py and FourPhonon, phonon Boltzmann transport with three-phonon scattering and randomly sampled four-phonon processes, after a fit of force constants to given forces (22 atoms, 225 three-phonon q-points): 2.5 min on 16 vCPUs (AMD EPYC).", "Together these used 11 vCPU-hours."]}}